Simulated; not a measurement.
{"fragment": "WH2", "formula": "WH2", "face": "W(110)", "about": "Part of a network of reactions for the thermal atomic layer deposition of W on itself. The slab was cut from the crystal at rev-vdW-DF2's lattice (a = 3.172 Å), and is 6.7 Å thick, with its lowest 50% of atoms held. In rev-vdW-DF2's tests of this slab with Cl, CO and an adatom, a finer k-mesh than the energies' moved an energy of adsorption by up to 0.04 eV (2.1%), a wider cell (where the site was the same) by 0.010 eV (0.5%), and more held layers by 0.02 eV (0.8%), where the percentages are of those energies' mean size.", "method": "Plane-wave PAW DFT. rev-vdW-DF2 made the structures and vibrations, from starts that learned potentials proposed, and r²SCAN+rVV10, optB88-vdW and RPBE are single points on those structures. optB88-vdW is close kin to rev-vdW-DF2, so their agreement shows little, and RPBE has no dispersion, so it binds large fragments too weakly. A star marks what is adsorbed. Each fragment is alone in its cell on a clean face, where a film that grows is crowded and rough. Energies are electronic, with no zero-point energy unless they say so. The slab is W64, with its lowest 32 atoms held, in a cell of 1.14 nm² by 22.5 Å, with a dipole correction. Its k-mesh is 3×3 for structures and 3×3 for energies, which are extrapolated from a Gaussian smearing of 0.2 eV. Each energy had a search for lower electronic states. rev-vdW-DF2's also tested for a magnet, and the other methods have spin only where it found one. Free molecules and solids were relaxed in rev-vdW-DF2 too, in cells and meshes of their own, and each method has one cutoff for them and the slab. Atoms count as bonded within 1.22 times the sum of their covalent radii plus 0.1 Å, and hollows of different stacking aren't told apart. Wavenumbers are with the slab held still, so by the reduced mass the stretch of a bond to one of its atoms is too low, by up to about half where that atom is much the lighter.", "search": "The learned potential PET-MAD relaxed 32 starts, which were made by docking it at random sites. It then tried 16 changes to the lowest. Another learned potential relaxed 96 more starts. DFT relaxed 3 of the proposed structures.", "known_errors": ["Against 9 binding energies of H, O and small molecules on Ru, Rh and Ir, derived from measurements, the mean absolute error was 0.33 eV (29% of the mean size) in rev-vdW-DF2, 0.49 (43%) in r²SCAN+rVV10, 0.33 (29%) in optB88-vdW and 0.29 (25%) in RPBE. In rev-vdW-DF2, all of them were too strong. RPBE's error is mostly that of NH₃ and two alkanes, which it binds too weakly or not at all. In rev-vdW-DF2, 7 differences between them of over 0.2 eV (0.61 on average) were 25% off, and 100% had the right sign. So rev-vdW-DF2 missed our pass mark (0.2 eV and 25%, with differences under 50% off and 85% right in sign). Trends between faces are barely tested. No measured case had a halogen, a precursor or a large ligand, or was on Mo or a compound.", "In all 26 whole reactions that were checked against tabulated enthalpies (of metal halides, carbonyls and RuO₄), all four methods put the way from the gaseous precursor to the film too far uphill, by a mean 1.6 to 1.9 eV a molecule (47% to 57% of the mean size). Their spread doesn't show this error, and how it's shared among the steps is unknown.", "A random 75 early fragments were searched again, about three times as hard and from another seed. In rev-vdW-DF2 that found a state over 0.1 eV lower (3% of a mean formation energy) in 6 of them, by at most 0.8 eV. The larger ones among them had had about 50 to 65 starts on PET-MAD, where later ones have 112."], "first_starts_that_became_something_else_on_PET-MAD": {"WH* + H*": 7}, "formation_energy_eV": {"reaction": "W(solid) + H2(g) → WH2*", "rev-vdW-DF2": -0.16, "r²SCAN+rVV10": -0.29, "optB88-vdW": -0.19, "RPBE": -0.04, "range": "0.25 eV, 147% of their mean size (0.13 eV without RPBE)", "signs": "agree"}, "in_rev-vdW-DF2": {"bonded": "W to 4 W; H to 1 W (×2)", "bonds_to_the_slab_Å": {"W1–W(s)": [2.48, 2.48, 2.83, 2.83], "H2–W(s)": [1.89], "H3–W(s)": [1.89]}, "own_bonds_Å": {"W1–H2": 1.89, "W1–H3": 1.89}, "bader_charge_e": -0.6, "bader_charges_e": {"W1": 0.29, "H2": -0.45, "H3": -0.45}, "work_function_eV": {"clean": 5.02, "with_it": 4.68}, "d_band_centre_of_the_bonded_atoms_when_clean_eV": 0.0, "largest_move_of_a_slab_atom_Å": 0.15, "wavenumbers_cm-1": "69 102 188 526 532 1189 1263 1280 1386", "poses_and_their_eV_above_it_on_the_structures_mesh": [["W to 4 W; H to 1 W (×2)", 0.0], ["W to 4 W; H to 1 W (×2)", 0.4]], "structure_Å": "W1 0.00 0.00 1.87; H2 1.54 -1.09 2.01; H3 -1.54 1.09 2.01; W(s) 0.94 1.33 0.00; W(s) 1.83 -1.30 0.15; W(s) -1.83 1.29 0.15; W(s) -0.94 -1.33 0.00"}, "run_times": ["a search for a fragment's poses with the learned potential PET-MAD (67 atoms): 88 s on 16 vCPUs (AMD EPYC).", "relaxations with a learned potential, and not DFT (67 atoms): 17 s on one shared H100.", "rev-vdW-DF2 relaxation of a slab, 4 runs (64 to 67 atoms): 78 to 521 s each on 16 vCPUs (Intel Xeon).", "rev-vdW-DF2 single point on a slab, with a search for lower electronic states, 3 runs (64 to 67 atoms): 35 to 337 s each on 16 vCPUs (AMD EPYC).", "r²SCAN+rVV10 single point on a slab, with a search for lower electronic states, 2 runs (64 to 67 atoms): 196 to 197 s each on 16 vCPUs (Intel Xeon).", "optB88-vdW single point on a slab, with a search for lower electronic states, 2 runs (64 to 67 atoms): 47 to 75 s each on 16 vCPUs (AMD EPYC).", "RPBE single point on a slab, with a search for lower electronic states, 2 runs (64 to 67 atoms): 31 to 36 s each on 16 vCPUs (AMD EPYC).", "rev-vdW-DF2 force constants of an adsorbate by finite differences in the DFT code (67 atoms): 1,002 s on 16 vCPUs (Intel Xeon)."]}